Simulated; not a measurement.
{"formula": "NdNiIn", "space_group": "P-62m", "property": "plasma frequency and Fermi velocity", "method": {"name": "r²SCAN", "program": "Our DFT code and BoltzTraP2 26.3.1", "known_error": "In our tests on 28 metals, its plasma frequencies missed the measured ones by 13% in the median and were mostly too high, most of all in the magnets Fe and FeSn, at 1.7 and 2.6 times the measured."}, "notes": ["BoltzTraP2 interpolated the bands from 228 irreducible k-points. The sums over the Fermi surface are at 300 K, without spin–orbit coupling. The plasma frequency is Drude's, unscreened. All electrons are taken to have one mean free path λ, which isn't calculated. Correlations that make electrons heavier are left out.", "The remaining notes are on the crystal's structure and ground state.", "Nd is calculated as trivalent, with its 4f electrons held in the core, so their moment and levels are left out. Its PAW file is pslibrary's, regenerated with an added f projector that was set by agreement with VASP."], "caution": "The crystal's structure or ground state is in some doubt; see the notes after the results.", "structure": {"cell": {"a": 7.514, "c": 3.934}, "sites": [["Nd", "3f", 0.4156, 0, 0], ["Ni", "1a", 0, 0, 0], ["Ni", "2d", "1/3", "2/3", 0.5], ["In", "3g", 0.7543, 0, 0.5]], "relaxed_in": "r²SCAN", "starting_structure": "a calculated one from the Materials Project"}, "values": {"plasma_frequency_eV": 3.31, "rms_fermi_velocity_1e5_m_per_s": 2.89, "resistivity_times_mean_free_path_1e-16_ohm_m2": 16.0, "lowest_plasma_frequency_eV": 2.83, "highest_plasma_frequency_eV": 4.1, "resistivity_times_mean_free_path_along_best_axis_1e-16_ohm_m2": 10.1, "resistivity_times_mean_free_path_along_worst_axis_1e-16_ohm_m2": 22.6}, "ground_state": {"method": "r²SCAN", "program": "our DFT code", "energy_above_hull_meV_per_atom": 4, "magnetic_order_without_4f_moments": "none"}, "notes_on_the_results": {"notes": ["The plasma frequency is 2.83 eV in the ab plane and 4.10 along c, with a root mean square of 3.31. On their own k-mesh, these sums have 1.07 states per eV and atom at the Fermi level.", "The resistivity times λ is 22.6 × 10⁻¹⁶ Ω m² in the ab plane and 10.1 along c, with a harmonic mean of 16.0.", "The remaining notes are on the crystal's structure and ground state.", "Learned potentials relaxed some other structures of this formula and put them higher, and DFT didn't calculate them, so one may still be lower."]}, "run_times": {"this_property": ["Our DFT code, r²SCAN single point with band energies, 2 runs (9 atoms, 270 k-points): 31 s (bands at 49 k-points) and 40 s (bands at 108 k-points) on 4 vCPUs (AMD EPYC).", "Our DFT code, r²SCAN single point with band energies, 3 runs (9 atoms, 270 k-points): from 15 s (bands at 228 k-points) to 21 s (bands at 320 k-points) on 16 vCPUs (AMD EPYC), summing to 57 s.", "BoltzTraP2, band interpolation and Boltzmann transport, 3 runs (9 atoms, 6 bands): from 5 s (49 irreducible k-points) to 6 s (228 irreducible k-points) on 4 vCPUs (AMD EPYC), summing to 16 s.", "Together these used 21 vCPU-minutes."]}}